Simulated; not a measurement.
{"formula": "PoO2", "space_group": "Fm-3m", "property": "large polarons", "method": {"name": "r²SCAN, by Fröhlich's model and Feynman's solution of it, from the band masses, the Born charges and the vibrations at Γ", "program": "dft", "known_error": "In our tests on six simple semiconductors and halides, the electrons' coupling lay within 20% of the value that follows from measurements in five (listed by Devreese, arXiv:cond-mat/0004497) and was half of it in CuCl (whose measured phonon we took from memory), and holes, edges of d or f bands and compounds of Pb, Bi or Po weren't tested."}, "notes": ["Spin–orbit coupling is left out. Where an edge is made of the levels of Po, other than s levels, it can change that carrier's mass severalfold, and the other values change with the mass.", "Masses are in electron masses, at the polar phonons' energy from each band edge, and α is the Fröhlich coupling. The model leaves out short-range forces, which can trap a carrier whatever its α.", "Here k is in the reciprocal vectors of the cell that is given.", "The remaining notes are on the crystal's structure and ground state.", "A real form can lie above another if it is made at high pressure or temperature. DFT can also misrank two forms, as r²SCAN puts rutile above anatase, and hcp Co above bcc.", "Nearly all the compounds of Po from which the hull is built are copies of like elements' compounds, so a missing competing phase is likelier than usual.", "Without spin–orbit coupling, the gap in r²SCAN of a compound of Pb, Bi or Po can be far wider than the real one, as it is in PbTe and Bi₂Te₃.", "With spin–orbit coupling a gap in r²SCAN is usually too narrow, so it needn't be nearer the real one than the gap without."], "caution": "The crystal's structure or ground state is in some doubt; see the notes after the results.", "values": {"electron_frohlich_coupling": 1.12, "electron_polaron_binding_meV": 73, "electron_polaron_mass_m_e": 0.4, "hole_frohlich_coupling": 2.01, "hole_polaron_binding_meV": 133, "hole_polaron_mass_m_e": 1.6, "mean_longitudinal_polar_phonon_meV": 64}, "structure": {"cell": {"a": 5.453}, "sites": [["Po", "4a", 0, 0, 0], ["O", "8c", 0.25, 0.25, 0.25]], "relaxed_in": "r²SCAN", "starting_structure": "a measured one from the Crystallography Open Database"}, "ground_state": {"method": "r²SCAN", "program": "dft", "energy_above_hull_meV_per_atom": 73, "magnetic_order": "none"}, "notes_on_the_results": {"notes": ["ε∞ is 7.45 and ε₀ is too large to be sure of, and 1/ε∞ − 1/ε₀, as a mean over directions, is 0.131. The longitudinal polar modes that screen most lie at about 64 meV.", "Electrons, at a point near k = (0.56, 0, 0): the conductivity mass is 0.32, and α uses ⟨√m⟩² = 0.34. Summed over the polar modes, α is 1.12, and with a mean phonon of 64 meV the length √(ħ/2mω) is 13.1 Å. The polaron is bound by 73.1 meV, and its mass is 0.40. By direction and band, the masses run from about 0.25 to 0.79 or more, so one mass stands for them only roughly.", "Holes, at L: the conductivity mass is 1.1, and α uses ⟨√m⟩² = 1.1. Summed over the polar modes, α is 2.01, and with a mean phonon of 64 meV the length √(ħ/2mω) is 7.3 Å. The polaron is bound by 133 meV, and its mass is 1.6.", "The remaining notes are on the crystal's structure and ground state.", "Its volume ends 9% smaller than in the measured structure from which it began, which is beyond the usual error.", "The crystal lies 73 meV per atom above another structure of this formula, one built by analogy with a form of TeO₂, in space group Pbca."]}, "run_times": {"this_property": ["r²SCAN DFPT Γ-point phonons, permittivity and Born charges with their ground state (3 atoms, 6×6×6 k-mesh, 6×6×6 k-mesh for the field's response in a reduced basis, 10×10×10 k-mesh for the sum of the electric susceptibility): 22 s on 4 vCPUs (Intel Xeon 6975P-C).", "r²SCAN DFPT Γ-point phonons with their ground state (3 atoms, 1,024 k-points): 1.9 min on 4 vCPUs (AMD EPYC 7R43).", "r²SCAN single point with band energies, 3 runs (3 atoms, 6×6×6 k-mesh): from 2 s (bands at 1 k-point) to 4 s (bands at 50 k-points) on 4 vCPUs (Intel Xeon), summing to 9 s.", "Together these used 9.9 vCPU-minutes."]}}